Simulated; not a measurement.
{"formula": "Fr3BiF7", "space_group": "Cm", "property": "relaxed structure and formation energy", "method": {"name": "r²SCAN", "program": "dft", "known_error": "On oxides and halides in our tests, it missed measured formation enthalpies by 0.07 eV per atom and volumes by 1% on average."}, "notes": ["The values with spin–orbit coupling rest on a further run, with no atom moved and the spins started along c. All the others leave it out. In our tests on four compounds of Pb, formation energies lay 0.12 eV per atom below measured enthalpies on average without the coupling, and 0.03 below with it.", "A label such as Fr1 counts that element's sites, in the structure's order.", "The formation energy is relative to bcc Fr (a calculated form, as the solid has never been made), rhombohedral Bi and F₂ molecules.", "Our list of phases has no other structure of this formula, so none was compared.", "Nearly all the compounds of Fr from which the hull is built are copies of like elements' compounds, so a missing competing phase is likelier than usual.", "Francium has no stable isotope, so this crystal is radioactive.", "Its gap is called direct or indirect in the zone of the magnetic cell, which is twice as large as the crystal's primitive cell and folds its bands.", "r²SCAN can choose the wrong magnetic order, or give one to a crystal that really has none."], "caution": "Some of these results are doubtful; see the notes after them.", "values": {"formation_energy_eV_per_atom": -2.633, "energy_above_hull_meV_per_atom": 38, "band_gap_eV": 0.49, "gap_is_direct": false, "least_direct_gap_eV": 0.61, "density_g_per_cm3": 6.26, "volume_Å3_per_atom": 24.39, "magnetic_order": "antiferromagnetic", "kind_of_order_is_decided_in_this_method": true, "net_moment_μB_per_formula_unit": 0.0, "formation_energy_with_spin_orbit_eV_per_atom": -2.582, "band_gap_with_spin_orbit_eV": 0.47, "dimensions_of_bonding": 3, "is_polar": true, "nearest_neighbours_Å": {"Bi–F": 2.17, "Fr–F": 2.96}, "neighbours": {"Fr1": "7 F (5 at 2.96 to 3.05 and 2 at 3.59 Å)", "Fr2": "7 F at 3.02 to 3.40 Å [2 more F at 3.97 to 4.06 Å]", "Bi": "7 F at 2.17 to 2.27 Å [BiF₇ pentagonal bipyramid]", "F1, F3 and F4": "1 Bi at 2.18 to 2.27 Å and 3 Fr at 2.96 to 3.15 Å", "F2": "1 Bi at 2.17 Å and 3 Fr (1 at 2.96 and 2 at 3.40 Å)", "F5": "1 Bi at 2.18 Å and 3 Fr (1 at 3.02, 1 at 3.08 and 1 at 3.59 Å)"}, "lowest_mixture_of_other_formulas": [{"formula": "Fr3BiF8", "space_group": "P6_3mc", "share_of_atoms": 0.545, "formation_energy_eV_per_atom": -2.583, "structure_is_by_analogy": true}, {"formula": "Fr3BiF6", "space_group": "P2_1/c", "share_of_atoms": 0.455, "formation_energy_eV_per_atom": -2.777, "structure_is_by_analogy": true}], "energy_above_that_mixture_meV_per_atom": 38}, "structure": {"cell": {"a": 10.111, "b": 9.427, "c": 7.48, "beta": 131.19}, "sites": [["Fr", "2a", 0, 0, 0], ["Fr", "4b", 0.0105, 0.2612, 0.5487], ["Bi", "2a", 0.5448, 0, 0.0937], ["F", "2a", 0.3676, 0, 0.1656], ["F", "2a", 0.7071, 0, 0.9995], ["F", "2a", 0.8048, 0, 0.4731], ["F", "4b", 0.1068, 0.2804, 0.2345], ["F", "4b", 0.3707, 0.1413, 0.7904]], "relaxed_in": "r²SCAN", "before_relaxation": {"source": "a guess, made by putting other elements into another crystal's structure, with its cell estimated from like compounds, by learned potentials and a fit to DFT's volumes", "space_group": "Cm", "cell": {"a": 9.926, "b": 9.433, "c": 7.461, "beta": 128.89}, "sites": [["Fr", "2a", 0, 0, 0], ["Fr", "4b", 0.0091, 0.2616, 0.5544], ["Bi", "2a", 0.5453, 0, 0.1023], ["F", "2a", 0.3718, 0, 0.1952], ["F", "2a", 0.7028, 0, 0.9872], ["F", "2a", 0.8015, 0, 0.4766], ["F", "4b", 0.1117, 0.2748, 0.2418], ["F", "4b", 0.3681, 0.1452, 0.8053]]}}, "notes_on_the_results": {"notes": ["DFT reaches this structure both by itself and after a learned potential has taken the relaxation's first steps. No distortion of lower symmetry was looked for, except any that an order of spins or orbitals brings, so the crystal may be unstable against one.", "The hull is built from a list of measured and predicted phases of these elements, in the same method. Most of those were relaxed by a learned potential and then loosely by DFT, which in a few left the potential's cell as it was. Unlike the crystal, the competing phases and elements weren't searched for opposed orders of spins that no one atom holds, which could lower some of them.", "The relaxed crystal is itself among the listed phases, one built by analogy with a form of Cs₃BiF₇.", "Each spin is spread over several atoms or lies between them. The spin density's absolute value adds up to 1.10 μB per formula unit, and the moments within atomic spheres, without their signs, to 0.88. The state that counts as parallel spins has a net moment of 1.00 μB per formula unit.", "Spin–orbit coupling changes the gap by at most a third, and on average narrows the direct gaps by under a third of the least one, so the bands are taken not to be inverted by it.", "In r²SCAN, a gap as narrow as this crystal's is often half the real one, or less.", "By the formula's charges, its Bi has a partly filled s shell, so in the real crystal those ions may split into two valences, and have no moments. In our tests the lowest forms of BaBiO₃, SrBiO₃ and BiO₂ had two Bi sites and no moments.", "Another opposed order of its spins, which wasn't relaxed, may lie as low, and would have somewhat different moments and bands."]}, "run_times": {"relaxation_and_ground_state": ["The learned potential PET-MAD, first guess at the structure, which DFT may not use (11 atoms): 16 s on 4 vCPUs (AMD EPYC).", "r²SCAN single point, 27 runs: from 32 s (11 atoms, 48 k-points, light settings) to 26 min (22 atoms, 80 k-points, spin-polarised) on 4 vCPUs (Intel Xeon), summing to 1.9 h.", "r²SCAN single point, 6 runs: from 13 s (22 atoms, 24 k-points, spin-polarised, light settings) to 74 s (11 atoms, 7×7×7 k-mesh) on 16 vCPUs, summing to 4.1 min.", "r²SCAN relaxation, 3 runs (11 atoms, spin-polarised): from 48 s (75 k-points, 2 steps) to 2.1 min (75 k-points, 12 steps) on 16 vCPUs, summing to 4.6 min.", "r²SCAN single point with band energies (22 atoms, 72 k-points, bands at 88 k-points, spin-polarised): 4.1 min on 16 vCPUs (Intel Xeon).", "r²SCAN single point with band energies, 2 runs (22 atoms, spin-polarised): 5.1 min (24 k-points, bands at 10 k-points) and 17 min (72 k-points, bands at 57 k-points) on 4 vCPUs (Intel Xeon).", "r²SCAN+SOC single point with band energies, 2 runs (22 atoms, 24 k-points): 11 min (bands at 10 k-points) and 2.2 h (with a search for the band edges over many further k-points) on 16 vCPUs (Intel Xeon).", "Together these used 50 vCPU-hours."]}}